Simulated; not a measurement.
{"series": "Guests put into the same voids of amorphous Ta₅₀N₃₂O₁₈, in which only the guest changes", "guest": "K", "host": "amorphous Ta₅₀N₃₂O₁₈", "what": "One extra K atom, put in turn into each cell's roomiest void and the roomiest that lies 4.5 Å or more from that, and the lowest way that was found out of the place in which it comes to rest. That can be the site of a host atom, which it has pushed away. These are single hops, often uphill or with neighbours moving too, and not a path across the film.", "method": "Plane-wave PAW DFT in our DFT code, in neutral cells at the host's own lattice, with a Gaussian smearing of 0.1 eV and no vibrational terms. r²SCAN relaxed the atoms to about 0.025 eV/Å, and ran climbing-image elastic bands to 0.06, at the one k-point (¼, ¼, ¼) and without the program's default test that a top has only one unstable direction. Its energies are single points with a search for lower electronic states, on a shifted 2×2×2 mesh, with a smooth cutoff centred on 540 eV, and are extrapolated to no smearing. PBEsol and RPBE have the same structures, scaled to the host's volume in that functional, with no relaxation or search of their own, so a very low barrier can come out negative. They start from r²SCAN's state, or for a foreign guest from V to Ni afresh, with a moment on it.", "search": "The learned potential PET-MAD-S 1.6 let the guest fall, up to six times, to any lower state that it found within 2 Å or behind a barrier under 0.3 eV. It then pulled it in up to 16 directions until it rested in a well 2 Å or more away, and relaxed up to six of those paths. r²SCAN ran up to four of the lowest. From r²SCAN's start, another learned potential then made bands to up to 32 points around the guest, and r²SCAN ran up to three of the lowest. Where r²SCAN met a lower start, both searches proposed again from there, for up to six rounds in all. r²SCAN's lowest band from the last start that moves the guest 1.8 Å or more is given, with any that ends in a well preferred.", "definitions": "The solution energy is the cell's with the guest, less the host's and that of an atom of the guest's element. Where the host relaxed to a lower state once the guest was taken out, that state is the reference (host_settled_by_eV). The barrier is the path's top over its start, and the top over the element is the sum of those two. Any settling of the glass along the path counts in its top and end. An element's reference is its crystal, relaxed in each functional: body-centred cubic K. A rate is (kT/h) exp(−barrier/kT), with that prefactor assumed, for a guest that is already at the start. It ignores the hop back, and so is no rate of diffusion. Neighbours lie within 0.45 Å of the sum of the two covalent radii. Charges and volumes are Bader's, and are null where the program warned of unstable basins at or beside the guest, and for Be, whose charges proved erratic. Moments are Hirshfeld's, and in a host that is otherwise no magnet a small one on the cell alone may be an artefact. atoms_near lists those within 3.6 Å of the guest, by their x, y and z from it in Å. band is at the one k-point, and gives each image's distance of the guest from its start in Å, and its energy in eV. Of the other bands, an unfinished one was usually stopped as too high, so its top is no saddle, and one to no well ends under 0.05 eV below its top. band's_warnings are the program's own codes. estimated_change_at_a_relaxed_volume_eV comes from the pressures and the bulk modulus, and isn't included in any value.", "lab_check": "This missed its check. It rests on three loose measurements of Cu's activation energy, with a mark of 25% on average. The last probably includes the energy of solution, and our mean top over the element is 58% under it. We found no value that we could use for amorphous Ta–N, Ta–Si–N, Ti–Si–N, W–N or a carbide. In 32 scored cases in metallic glasses the same barrier was on average 53% off, and too low in all. So these single hops' barriers and rates shouldn't be taken for those of long-range diffusion. No solution energy was checked.", "known_errors": "Sites differ, so in nitrides and carbides a case's mean solution energy has a standard error of about 0.24 eV (34% of its typical size), and its mean barrier one of 0.23 eV (18%). In other hosts those are 0.16 eV (26%) and 0.18 eV (16%). A missed path leaves a barrier too high, and a missed site leaves a solution energy too high and usually its barrier too low. A settling of the glass that no run exposed counts as binding, and leaves a solution energy too low. The later rounds of the search lowered the first round's top by over 0.1 eV in 161 of 791 voids. In 5% of hops the motion across the top is chiefly the host's, so the barrier of the guest's own step may differ. In 15 cases, a search twice as hard from another seed moved 90 solution energies by a mean of 0.24 eV (31% of their mean size): 22 down and 14 up by over 0.1 eV, and at worst by 2.0. It moved 88 barriers by a mean of 0.29 eV (22% of their mean size): 22 down and 24 up by over 0.1 eV, and at worst by 2.5. It moved those 15 cases' mean barriers by a mean of 0.16 eV (12% of their mean size). Going from the one k-point to the mesh moved 1309 barriers of voids and vacancies by a mean of 0.05 eV (5% of their mean size), and a 3×3×3 mesh then moved 16 voids' barriers by a mean of 0.02 eV (1% of their mean size). VASP's r²SCAN, on the same structures, differed from 23 barriers by a mean of 0.005 eV (0.5% of their mean size). The test of a top's order left 13 voids' barriers unchanged, 12 of them in metallic glasses. Three more, in trial cells of nitrides, gave no comparison, as the repeat found a lower start. No larger cell was tried.", "the_host": {"cells": "3 periodic cells with no surface, chosen from four or five for a low energy and no strong Bragg peak, though so small a cell can be partly ordered or demixed. Learned potentials quenched them from the melt (NEP89, under 1 GPa, at about 100 and 600 K/ps; PET-MAD-S 1.6 at about 300 K/ps), with springs to keep hot anions from pairing. The learned PET-MAD-S 1.6 annealed each briefly and kept whichever of 410 or more local disturbances, swaps of unlike atoms among them, lowered it, and r²SCAN relaxed it to about zero stress. Such a glass can still settle further, and a deposited film can be more porous, less pure or crystalline.", "atoms_in_a_cell": {"N": 36, "O": 20, "Ta": 56}, "in_r²SCAN_without_spin": {"density_g_cm3": 13.16, "one_cell's_rough_bulk_modulus_GPa": 230, "states_at_the_Fermi_level_per_eV_and_atom": 0.28, "mean_Bader_charges_e": {"N": -1.71, "O": -1.29, "Ta": 1.56}}}, "over_the_voids": {"solution_energy_eV": {"count": 6, "mean": {"r²SCAN": -0.17, "PBEsol": -0.23, "RPBE": 0.46}, "r²SCAN's_range": [-1.79, 2.69], "r²SCAN's_standard_error": 0.62, "methods'_agreement_beyond_0.05_eV": {"on_each_member's_sign": {"agree": 4, "disagree": 2}, "on_each_pair's_order": {"agree": 13, "disagree": 2}}}, "barrier_eV": {"count": 4, "mean": {"r²SCAN": 2.1, "PBEsol": 2.06, "RPBE": 1.78}, "r²SCAN's_range": [1.56, 2.9], "r²SCAN's_standard_error": 0.29, "methods'_agreement_beyond_0.05_eV": {"on_each_member's_sign": {"agree": 4, "disagree": 0}, "on_each_pair's_order": {"agree": 5, "disagree": 0, "too_close_to_tell": 1}}}, "top_over_the_element_eV": {"count": 4, "mean": {"r²SCAN": 2.35, "PBEsol": 2.27, "RPBE": 2.78}, "r²SCAN's_range": [1.08, 4.25], "r²SCAN's_standard_error": 0.68, "methods'_agreement_beyond_0.05_eV": {"on_each_member's_sign": {"agree": 4, "disagree": 0}, "on_each_pair's_order": {"agree": 6, "disagree": 0}}}}, "voids": [{"cell": 1, "took_the_site_of_a_host_atom": "Ta", "doubts": ["Some of these results are doubtful; see the notes after them."], "solution_energy_eV": {"PBEsol": -0.81, "RPBE": 0.19}, "barrier_eV": {"r²SCAN": 2.9, "PBEsol": 2.85, "RPBE": 2.58}, "top_over_the_element_eV": {"r²SCAN": 2.36, "PBEsol": 2.04, "RPBE": 2.76}, "end_over_start_eV": {"r²SCAN": 2.9, "PBEsol": 2.85, "RPBE": 2.58}, "log10_of_the_hop's_rate_per_s": {"100 °C": {"r²SCAN": -26.2, "PBEsol": -25.5, "RPBE": -21.9, "spread": 4.3}, "400 °C": {"r²SCAN": -8.5, "PBEsol": -8.2, "RPBE": -6.1, "spread": 2.4}}, "in_r²SCAN": {"start's_distance_from_the_void_Å": 2.4, "at_the_start": {"neighbours": {"N": {"count": 1, "shortest_Å": 2.79, "mean_Å": 2.79}, "O": {"count": 6, "shortest_Å": 2.44, "mean_Å": 2.64}, "Ta": {"count": 12, "shortest_Å": 2.94, "mean_Å": 3.63}}, "charge_e": 0.79, "volume_Å³": 16.0, "moment_μB": 0.0, "atoms_near": "O -0.26 2.42 -0.18; O 1.34 1.08 1.73; O -1.32 0.85 -1.98; O -0.90 -0.50 2.38; O -2.50 1.08 0.40; N 0.35 -1.50 -2.33; Ta -0.02 -2.88 -0.61; O 0.97 -2.67 1.14; O 1.17 1.64 -2.62; Ta 0.51 0.51 3.31; Ta -1.59 -1.04 -2.83; Ta -2.45 0.80 2.33"}, "host_atoms_displaced_over_1_Å_at_the_start": {"N": 1, "O": 4, "Ta": 1}, "rise_in_the_cell's_pressure_on_insertion_GPa": 2.98, "estimated_change_at_a_relaxed_volume_eV": {"solution_energy": -0.17, "barrier": -0.22}, "at_the_top": {"neighbours": {"N": {"count": 5, "shortest_Å": 2.68, "mean_Å": 2.87}, "O": {"count": 3, "shortest_Å": 2.35, "mean_Å": 2.42}, "Ta": {"count": 10, "shortest_Å": 2.75, "mean_Å": 3.33}}, "charge_e": 0.7, "volume_Å³": 14.2, "moment_μB": 0.0, "atoms_near": "O -2.11 0.98 -0.38; O -0.87 -1.39 -1.72; O 0.68 2.28 -0.88; N 2.65 0.38 -0.16; Ta 1.74 1.89 1.00; N 0.49 -2.47 1.13; N -0.64 2.07 1.88; N 1.65 0.24 2.34; Ta 2.28 -1.52 1.01; Ta -0.97 -2.81 -0.17; Ta -2.66 -0.62 -1.37; Ta -1.20 2.87 0.05; N 1.72 -0.20 -2.68; O -0.69 1.46 -2.91; Ta 0.85 -2.14 -2.47; Ta -0.18 0.74 3.38"}, "moving_most_across_the_top": "the guest", "at_the_end": {"neighbours": {"N": {"count": 5, "shortest_Å": 2.68, "mean_Å": 2.87}, "O": {"count": 3, "shortest_Å": 2.35, "mean_Å": 2.42}, "Ta": {"count": 10, "shortest_Å": 2.75, "mean_Å": 3.33}}, "charge_e": 0.7, "volume_Å³": 14.2, "moment_μB": 0.0}, "jump_Å": 4.09, "neighbours_left_behind": 15, "other_atoms_that_moved_over_1_Å": [], "band": [[0.0, 0.0], [0.0, 0.05], [0.0, 0.08], [0.4, 0.14], [0.9, 0.35], [1.4, 0.76], [2.2, 1.72], [2.5, 2.12], [3.3, 2.87], [3.7, 2.98], [4.1, 2.98]], "band's_warnings": ["barrier_unreliable"], "other_bands'_tops_eV": ["2.98 (to no well)"], "proposed_paths_that_gave_no_band": 1, "moved_with_spin": false, "rise_in_the_cell's_pressure_from_start_to_top_GPa": 1.56}, "notes_on_the_results": {"doubts": ["The end lies under 0.05 eV below the top, on the band or in the single points, so the guest may fall straight back."]}}, {"cell": 1, "doubts": ["Some of these results are doubtful; see the notes after them."], "solution_energy_eV": {"r²SCAN": -0.15, "PBEsol": -0.21, "RPBE": 0.69}, "barrier_eV": {"r²SCAN": 1.89, "PBEsol": 1.81, "RPBE": 1.62}, "top_over_the_element_eV": {"r²SCAN": 1.73, "PBEsol": 1.61, "RPBE": 2.31}, "end_over_start_eV": {"r²SCAN": 1.88, "PBEsol": 1.84, "RPBE": 1.55}, "log10_of_the_hop's_rate_per_s": {"100 °C": {"r²SCAN": -12.6, "PBEsol": -11.6, "RPBE": -9.0, "spread": 3.6}, "400 °C": {"r²SCAN": -1.0, "PBEsol": -0.4, "RPBE": 1.0, "spread": 2.0}}, "host_settled_by_eV": {"r²SCAN": 1.23}, "in_r²SCAN": {"start's_distance_from_the_void_Å": 1.3, "at_the_start": {"neighbours": {"N": {"count": 1, "shortest_Å": 2.87, "mean_Å": 2.87}, "O": {"count": 6, "shortest_Å": 2.31, "mean_Å": 2.68}, "Ta": {"count": 12, "shortest_Å": 2.93, "mean_Å": 3.63}}, "charge_e": 0.79, "volume_Å³": 15.4, "moment_μB": 0.0, "atoms_near": "O -1.38 0.93 -1.60; O -0.21 2.28 1.01; O -0.42 -2.51 -0.31; O 2.21 -0.17 1.38; N -0.93 -1.44 2.30; Ta 1.05 -1.62 2.20; O 1.23 2.55 -1.04; O 1.09 0.67 -2.77; Ta 2.84 -1.09 -0.31; Ta -0.74 2.96 -0.90; O -1.87 1.03 2.47; N 1.70 -2.35 -1.60; N -3.33 -0.34 -0.02; Ta -2.78 -0.60 1.87; O -2.18 -1.97 -2.04; O -0.07 -1.32 -3.35"}, "host_atoms_displaced_over_1_Å_at_the_start": {"N": 1, "O": 2, "Ta": 2}, "rise_in_the_cell's_pressure_on_insertion_GPa": 0.89, "estimated_change_at_a_relaxed_volume_eV": {"solution_energy": -0.07, "barrier": -0.21}, "at_the_top": {"neighbours": {"N": {"count": 1, "shortest_Å": 2.65, "mean_Å": 2.65}, "O": {"count": 5, "shortest_Å": 2.17, "mean_Å": 2.46}, "Ta": {"count": 10, "shortest_Å": 3.12, "mean_Å": 3.49}}, "charge_e": 0.77, "volume_Å³": 15.4, "moment_μB": 0.0, "atoms_near": "O 1.00 -1.80 0.67; O -1.83 1.17 0.38; O -0.20 1.42 -1.82; O 1.18 2.24 0.35; N 2.23 -0.49 -1.35; O -0.85 -0.42 2.91; Ta 1.48 -2.49 -1.15; Ta -0.76 2.73 1.31; Ta -2.22 1.72 -1.58; Ta -0.43 -2.97 1.44; Ta 1.22 0.70 -3.10; O -2.67 -0.32 -2.13; Ta 2.01 1.71 2.24; O -0.29 -0.56 -3.46"}, "moving_most_across_the_top": "the guest", "at_the_end": {"neighbours": {"N": {"count": 1, "shortest_Å": 2.67, "mean_Å": 2.67}, "O": {"count": 5, "shortest_Å": 2.15, "mean_Å": 2.41}, "Ta": {"count": 12, "shortest_Å": 2.93, "mean_Å": 3.56}}, "charge_e": 0.76, "volume_Å³": 14.4, "moment_μB": 0.0}, "jump_Å": 2.44, "neighbours_left_behind": 11, "other_atoms_that_moved_over_1_Å": [], "band": [[0.0, 0.0], [0.4, 0.17], [0.9, 0.79], [1.5, 1.66], [2.0, 1.94], [2.2, 1.9], [2.4, 1.88]], "other_bands'_tops_eV": ["1.94", "2.42"], "moved_with_spin": false, "rise_in_the_cell's_pressure_from_start_to_top_GPa": 1.7}, "notes_on_the_results": {"doubts": ["The end lies under 0.05 eV below the top, on the band or in the single points, so the guest may fall straight back.", "The host settled by 1.2 eV around this guest, so its cell is no longer quite the one that other guests met."]}}, {"cell": 2, "doubts": ["Some of these results are doubtful; see the notes after them."], "solution_energy_eV": {"r²SCAN": -0.97, "PBEsol": -0.97, "RPBE": -0.06}, "barrier_eV": {"r²SCAN": 2.05, "PBEsol": 1.84, "RPBE": 1.75}, "top_over_the_element_eV": {"r²SCAN": 1.08, "PBEsol": 0.87, "RPBE": 1.69}, "end_over_start_eV": {"r²SCAN": 2.05, "PBEsol": 1.82, "RPBE": 1.75}, "log10_of_the_hop's_rate_per_s": {"100 °C": {"r²SCAN": -14.7, "PBEsol": -11.9, "RPBE": -10.8, "spread": 3.9}, "400 °C": {"r²SCAN": -2.2, "PBEsol": -0.6, "RPBE": 0.0, "spread": 2.2}}, "in_r²SCAN": {"start's_distance_from_the_void_Å": 0.1, "at_the_start": {"neighbours": {"N": {"count": 2, "shortest_Å": 2.84, "mean_Å": 2.93}, "O": {"count": 7, "shortest_Å": 2.45, "mean_Å": 2.62}, "Ta": {"count": 10, "shortest_Å": 3.21, "mean_Å": 3.49}}, "charge_e": 0.81, "volume_Å³": 14.5, "moment_μB": 0.0, "atoms_near": "O -0.35 1.01 -2.20; O 2.34 0.61 0.58; O -2.49 0.07 -0.27; O -0.93 -2.30 0.57; O -1.10 2.04 1.07; O 0.29 -0.28 2.62; N 1.26 -1.74 -1.85; N 1.64 -2.11 1.39; O -1.74 -1.44 -2.15; O -2.38 0.13 2.14; Ta 2.35 -0.39 2.15; Ta 0.96 -0.12 -3.18; O 1.83 2.64 -0.94; Ta -2.86 -1.49 0.91; Ta 1.27 -3.07 -0.43; Ta -2.47 0.43 -2.34; Ta -1.05 1.40 3.03; Ta 3.19 1.08 -1.15"}, "host_atoms_displaced_over_1_Å_at_the_start": {}, "rise_in_the_cell's_pressure_on_insertion_GPa": 0.42, "estimated_change_at_a_relaxed_volume_eV": {"solution_energy": -0.01, "barrier": -0.04}, "at_the_top": {"neighbours": {"N": {"count": 1, "shortest_Å": 2.53, "mean_Å": 2.53}, "O": {"count": 4, "shortest_Å": 2.35, "mean_Å": 2.42}, "Ta": {"count": 7, "shortest_Å": 2.88, "mean_Å": 3.28}}, "charge_e": 0.75, "volume_Å³": 15.2, "moment_μB": 0.0, "atoms_near": "O -2.28 0.56 -0.09; O 1.27 -1.69 -1.03; O 0.74 1.10 -2.07; O -0.88 -1.87 1.43; N -0.11 2.46 0.58; Ta 1.31 -2.39 0.92; Ta -2.24 -0.23 1.94; Ta 1.28 2.75 -0.80; Ta 1.98 -0.39 -2.45; O -0.60 -0.03 3.14; O 2.96 -0.77 0.94; Ta -2.10 2.57 -0.13; Ta 1.04 2.46 2.27; N 2.97 1.93 -0.39"}, "moving_most_across_the_top": "the guest", "at_the_end": {"neighbours": {"N": {"count": 1, "shortest_Å": 2.49, "mean_Å": 2.49}, "O": {"count": 6, "shortest_Å": 2.39, "mean_Å": 2.65}, "Ta": {"count": 7, "shortest_Å": 2.83, "mean_Å": 3.28}}, "charge_e": 0.75, "volume_Å³": 14.9, "moment_μB": 0.0}, "jump_Å": 2.49, "neighbours_left_behind": 12, "other_atoms_that_moved_over_1_Å": [], "band": [[0.0, 0.0], [0.0, 0.06], [0.0, 0.15], [0.1, 0.27], [0.1, 0.2], [0.5, 0.4], [1.1, 1.12], [1.8, 1.92], [2.2, 2.03], [2.5, 2.03]], "other_bands'_tops_eV": ["2.03 (to no well)"], "proposed_paths_that_gave_no_band": 1, "moved_with_spin": false, "rise_in_the_cell's_pressure_from_start_to_top_GPa": 0.94}, "notes_on_the_results": {"doubts": ["The end lies under 0.05 eV below the top, on the band or in the single points, so the guest may fall straight back."]}}, {"cell": 2, "no_barrier": "The search confirmed no path to another well. That sets no bound on its barrier.", "solution_energy_eV": {"PBEsol": -0.5, "RPBE": -0.17}, "in_r²SCAN": {"start's_distance_from_the_void_Å": 4.9, "at_the_start": {"neighbours": {"O": {"count": 7, "shortest_Å": 2.59, "mean_Å": 2.7}, "Ta": {"count": 10, "shortest_Å": 3.52, "mean_Å": 3.71}}, "charge_e": 0.84, "volume_Å³": 17.1, "moment_μB": 0.0, "atoms_near": "O 0.16 -0.76 2.47; O -1.44 2.07 0.62; O -0.86 0.66 -2.39; O -0.90 -2.57 0.27; O 2.37 -1.16 0.81; O 1.45 2.12 -1.08; O -2.81 -0.13 -0.18; N 0.71 -2.10 -2.40; Ta 0.50 -0.42 -3.46; Ta -0.83 -2.61 2.32; Ta 0.36 -3.43 -1.01"}, "host_atoms_displaced_over_1_Å_at_the_start": {"N": 2, "O": 2, "Ta": 3}, "rise_in_the_cell's_pressure_on_insertion_GPa": 3.88, "estimated_change_at_a_relaxed_volume_eV": {"solution_energy": -0.3}}}, {"cell": 3, "no_barrier": "The search confirmed no path to another well. That sets no bound on its barrier.", "solution_energy_eV": {"r²SCAN": -1.79, "PBEsol": -1.71, "RPBE": -1.06}, "in_r²SCAN": {"start's_distance_from_the_void_Å": 0.3, "at_the_start": {"neighbours": {"N": {"count": 2, "shortest_Å": 2.6, "mean_Å": 2.68}, "O": {"count": 6, "shortest_Å": 2.72, "mean_Å": 2.88}, "Ta": {"count": 9, "shortest_Å": 3.24, "mean_Å": 3.63}}, "charge_e": 0.83, "volume_Å³": 17.1, "moment_μB": 0.0, "atoms_near": "N -1.66 1.79 0.90; O 1.37 2.28 -0.53; N 0.24 -2.73 0.28; O -0.59 0.77 -2.62; O -1.81 -1.14 1.84; O -2.02 -1.96 -0.80; O 2.80 -0.61 0.93; O 1.71 1.68 1.85; N 2.09 -0.89 -2.28; Ta 1.01 -2.59 -1.66; Ta -0.13 3.24 0.65; O 0.69 -1.57 2.91; Ta 2.10 -2.47 1.12; O -0.57 -1.86 -2.91; Ta -2.86 0.64 1.99"}, "host_atoms_displaced_over_1_Å_at_the_start": {}, "rise_in_the_cell's_pressure_on_insertion_GPa": 0.57, "estimated_change_at_a_relaxed_volume_eV": {"solution_energy": -0.01}}}, {"cell": 3, "doubts": ["Some of these results are doubtful; see the notes after them."], "solution_energy_eV": {"r²SCAN": 2.69, "PBEsol": 2.82, "RPBE": 3.18}, "barrier_eV": {"r²SCAN": 1.56, "PBEsol": 1.74, "RPBE": 1.18}, "top_over_the_element_eV": {"r²SCAN": 4.25, "PBEsol": 4.56, "RPBE": 4.36}, "end_over_start_eV": {"r²SCAN": 1.13, "PBEsol": 1.08, "RPBE": 0.81}, "log10_of_the_hop's_rate_per_s": {"100 °C": {"r²SCAN": -8.1, "PBEsol": -10.6, "RPBE": -3.1, "spread": 7.5}, "400 °C": {"r²SCAN": 1.5, "PBEsol": 0.1, "RPBE": 4.3, "spread": 4.2}}, "in_r²SCAN": {"start's_distance_from_the_void_Å": 2.8, "at_the_start": {"neighbours": {"N": {"count": 4, "shortest_Å": 2.59, "mean_Å": 2.71}, "O": {"count": 2, "shortest_Å": 2.57, "mean_Å": 2.58}, "Ta": {"count": 10, "shortest_Å": 2.9, "mean_Å": 3.4}}, "charge_e": 0.67, "volume_Å³": 15.4, "moment_μB": 0.0, "atoms_near": "O -2.51 0.52 0.23; O 1.80 -1.25 1.38; N -0.59 -2.31 1.01; N 1.80 1.87 0.33; N -1.94 -1.45 -1.16; Ta 0.45 2.75 -0.82; N -1.50 -0.30 2.53; Ta 0.00 -2.73 -1.17; Ta -2.68 -1.52 0.82; Ta 3.11 0.39 0.80; Ta -2.20 2.50 -0.10; Ta 0.38 -1.70 2.84; Ta -1.21 -0.76 -3.14; O 1.62 -2.07 -2.35; Ta -0.72 1.64 3.10"}, "host_atoms_displaced_over_1_Å_at_the_start": {"N": 3, "O": 1, "Ta": 3}, "rise_in_the_cell's_pressure_on_insertion_GPa": 3.15, "estimated_change_at_a_relaxed_volume_eV": {"solution_energy": -0.19, "barrier": -0.42}, "at_the_top": {"neighbours": {"N": {"count": 5, "shortest_Å": 2.61, "mean_Å": 2.68}, "O": {"count": 3, "shortest_Å": 2.36, "mean_Å": 2.76}, "Ta": {"count": 12, "shortest_Å": 2.98, "mean_Å": 3.59}}, "charge_e": 0.74, "volume_Å³": 14.9, "moment_μB": 0.0, "atoms_near": "O 1.54 -1.36 -1.17; N -1.23 -2.26 0.42; N 1.53 1.84 -1.04; N -2.18 0.13 1.49; N 0.79 1.62 2.09; N -1.54 -1.15 -2.03; O 0.29 -1.02 2.59; Ta -1.18 1.90 1.97; Ta -2.81 -1.14 -0.21; Ta 2.93 0.43 -0.93; O -2.88 0.78 -0.94; Ta 0.07 -2.34 -2.53; Ta -0.71 -2.58 2.25; Ta 0.15 2.79 -2.13; Ta 1.55 3.17 0.61"}, "moving_most_across_the_top": "N, 4.6 Å from the guest", "at_the_end": {"neighbours": {"N": {"count": 5, "shortest_Å": 2.51, "mean_Å": 2.77}, "O": {"count": 2, "shortest_Å": 2.38, "mean_Å": 2.74}, "Ta": {"count": 11, "shortest_Å": 3.2, "mean_Å": 3.57}}, "charge_e": 0.76, "volume_Å³": 16.3, "moment_μB": 0.0}, "jump_Å": 2.26, "neighbours_left_behind": 6, "other_atoms_that_moved_over_1_Å": ["O 2.9", "N 2.7", "Ta 2.1", "N 1.4", "N 1.4", "N 1.3", "O 1.3"], "band": [[0.0, 0.0], [0.1, 0.23], [0.3, 0.63], [0.8, 0.57], [0.9, 0.34], [0.9, 0.48], [1.0, 0.82], [1.3, 1.24], [1.4, 1.58], [1.5, 1.32], [2.3, 1.15]], "moved_with_spin": false, "rise_in_the_cell's_pressure_from_start_to_top_GPa": 2.49}, "notes_on_the_results": {"doubts": ["The motion across the top is chiefly that of other atoms, so the barrier of the hopping atom's own step may differ."]}}], "run_times": ["a search for paths on the learned potential PET-MAD-S 1.6 (113 atoms): 4,382 s on 16 vCPUs (Intel Xeon).", "r²SCAN relaxations and elastic bands in our DFT code, for a guest in a void, 12 runs (113 atoms): 15 to 181 s each on one H100.", "searches for saddles and their ends with a learned potential, and not DFT, 7 runs (113 atoms): 7 to 88 s each on one shared H100.", "a search for paths on the learned potential PET-MAD-S 1.6, 5 runs (113 atoms): 1,339 to 2,146 s each on 4 vCPUs (Intel Xeon).", "searches for lower electronic states, and single points in r²SCAN, PBEsol and RPBE, in our DFT code, 8 runs (112 to 113 atoms): 47 to 167 s each on one H100.", "r²SCAN relaxation of an element's crystal in our DFT code (1 atoms): 14 s on 8 vCPUs (Intel Xeon).", "PBEsol relaxation of an element's crystal in our DFT code (1 atoms): 12 s on 8 vCPUs (Intel Xeon).", "RPBE relaxation of an element's crystal in our DFT code (1 atoms): 40 s on 8 vCPUs (Intel Xeon).", "searches for lower electronic states, and single points in r²SCAN, PBEsol and RPBE, in our DFT code, 2 runs (112 atoms): 53 to 59 s each on one H200."]}